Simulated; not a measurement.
{"series": "HfO2 with 2 X on cation sites and 1 anion vacancy, in a cell of 32 formula units, with the dopants filling adjacent cation planes in turn, normal to the polar phase's c axis, stress-free", "what_changes": "the element X", "about": "These values are gathered from the members' own records, and the series may have further members that aren't given here. A pair of members is compared in the methods that have both. The methods disagree on it if two put it in opposite orders, each by more than any stated margin, and it's otherwise too close to tell if one is within that margin. Signs are counted likewise. A percentage is null where the mean size is within the margin. Agreement between methods doesn't show that they're right.", "quantities": [{"quantity": "the monoclinic (P2₁/c) phase's energy over the polar phase's, in meV per formula unit", "methods_and_checks": ["DFT, from structures that the learned potential PET-MAD proposed. Each semilocal functional has its own relaxations, and any other method is a single point on those of r²SCAN+rVV10. The nearest checks against measurements follow, for r²SCAN+rVV10. The tetragonal phase's energy over the monoclinic's at 0 K, against the heats of that change in hot HfO2 and ZrO2: 28% too high on 2 values (mark 30%); the change is 98% off. This missed our marks. Whether the dopants with which one lab found a high remanent polarisation (Y, La, Sr, Ba, Nd, Sm and Er) favour polar over monoclinic HfO2, at 6.25%, more than those with a low one (Al, Ga, In, Mg, Co and Ni): 42 of 42 pairs go the right way. This met our marks. The order within either group wasn't tested. Which way HfO2's phases move with more Y, Sr, Ba, Mg or Ce, against experiment: 5 of 6 go the right way. This met our marks. The wrong one is Mg's."], "members": [{"member": "Al", "r²SCAN+rVV10": -36.5, "r²SCAN": -52.7, "PBEsol": -52.4, "LDA": -41.7, "HSE06": -60.9}, {"member": "Y", "r²SCAN+rVV10": -35.0, "r²SCAN": -52.9, "PBEsol": -51.7, "LDA": -39.3, "HSE06": -63.0}, {"member": "La", "r²SCAN+rVV10": -12.6, "r²SCAN": -30.6, "PBEsol": -30.5, "LDA": -17.4, "HSE06": -41.0}], "agreement": {"margin": 2.0, "all methods": {"on_each_member's_sign": {"agree": 3, "disagree": 0}, "on_each_pair's_order": {"agree": 2, "disagree": 1}}, "r²SCAN against r²SCAN+rVV10": {"on_each_member's_sign": {"agree": 3, "disagree": 0}, "on_each_pair's_order": {"agree": 2, "disagree": 0, "too_close_to_tell": 1}, "mean_difference": -17.4, "mean_absolute_difference_as_percent_of_the_mean_size": 62.0, "mean_absolute_difference_in_changes_between_members_as_percent_of_their_mean_size": 7.5}, "PBEsol against r²SCAN+rVV10": {"on_each_member's_sign": {"agree": 3, "disagree": 0}, "on_each_pair's_order": {"agree": 2, "disagree": 0, "too_close_to_tell": 1}, "mean_difference": -16.8, "mean_absolute_difference_as_percent_of_the_mean_size": 60.0, "mean_absolute_difference_in_changes_between_members_as_percent_of_their_mean_size": 8.4}, "LDA against r²SCAN+rVV10": {"on_each_member's_sign": {"agree": 3, "disagree": 0}, "on_each_pair's_order": {"agree": 2, "disagree": 0, "too_close_to_tell": 1}, "mean_difference": -4.77, "mean_absolute_difference_as_percent_of_the_mean_size": 17.0, "mean_absolute_difference_in_changes_between_members_as_percent_of_their_mean_size": 3.8}, "HSE06 against r²SCAN+rVV10": {"on_each_member's_sign": {"agree": 3, "disagree": 0}, "on_each_pair's_order": {"agree": 2, "disagree": 0, "too_close_to_tell": 1}, "mean_difference": -26.9, "mean_absolute_difference_as_percent_of_the_mean_size": 96.1, "mean_absolute_difference_in_changes_between_members_as_percent_of_their_mean_size": 16.7}}}, {"quantity": "the tetragonal (P4₂/nmc) phase's energy over the polar phase's, in meV per formula unit", "methods_and_checks": ["DFT, from structures that the learned potential PET-MAD proposed. Each semilocal functional has its own relaxations, and any other method is a single point on those of r²SCAN+rVV10. The nearest checks against measurements follow, for r²SCAN+rVV10. The tetragonal phase's energy over the monoclinic's at 0 K, against the heats of that change in hot HfO2 and ZrO2: 28% too high on 2 values (mark 30%); the change is 98% off. This missed our marks. Whether the dopants with which one lab found a high remanent polarisation (Y, La, Sr, Ba, Nd, Sm and Er) favour polar over monoclinic HfO2, at 6.25%, more than those with a low one (Al, Ga, In, Mg, Co and Ni): 42 of 42 pairs go the right way. This met our marks. The order within either group wasn't tested. Which way HfO2's phases move with more Y, Sr, Ba, Mg or Ce, against experiment: 5 of 6 go the right way. This met our marks. The wrong one is Mg's."], "members": [{"member": "Al", "note": "Its own record lists a doubt. The cell that is listed as tetragonal is so only on average. It has distorted with the cell's own period, and only 42% of the Hf and Zr that could have eight bonds keep them. An undistorted tetragonal phase would lie higher.", "r²SCAN+rVV10": 19.3, "r²SCAN": 18.9, "PBEsol": 18.8, "LDA": 16.4, "HSE06": 15.5}, {"member": "Y", "r²SCAN+rVV10": 39.0, "r²SCAN": 40.5, "PBEsol": 36.2, "LDA": 26.2, "HSE06": 36.7}, {"member": "La", "note": "Its own record lists a doubt. The cell that is listed as tetragonal is so only on average. It has distorted with the cell's own period, and only 27% of the Hf and Zr that could have eight bonds keep them. An undistorted tetragonal phase would lie higher.", "r²SCAN+rVV10": 7.1, "r²SCAN": 8.6, "PBEsol": 5.1, "LDA": 0.1, "HSE06": 4.5}], "agreement": {"margin": 2.0, "all methods": {"on_each_member's_sign": {"agree": 2, "disagree": 0, "too_close_to_tell": 1}, "on_each_pair's_order": {"agree": 3, "disagree": 0}}, "r²SCAN against r²SCAN+rVV10": {"on_each_member's_sign": {"agree": 3, "disagree": 0}, "on_each_pair's_order": {"agree": 3, "disagree": 0}, "mean_difference": 0.867, "mean_absolute_difference_as_percent_of_the_mean_size": 5.2, "mean_absolute_difference_in_changes_between_members_as_percent_of_their_mean_size": 6.0}, "PBEsol against r²SCAN+rVV10": {"on_each_member's_sign": {"agree": 3, "disagree": 0}, "on_each_pair's_order": {"agree": 3, "disagree": 0}, "mean_difference": -1.77, "mean_absolute_difference_as_percent_of_the_mean_size": 8.1, "mean_absolute_difference_in_changes_between_members_as_percent_of_their_mean_size": 7.2}, "LDA against r²SCAN+rVV10": {"on_each_member's_sign": {"agree": 2, "disagree": 0, "too_close_to_tell": 1}, "on_each_pair's_order": {"agree": 3, "disagree": 0}, "mean_difference": -7.57, "mean_absolute_difference_as_percent_of_the_mean_size": 34.7, "mean_absolute_difference_in_changes_between_members_as_percent_of_their_mean_size": 31.0}, "HSE06 against r²SCAN+rVV10": {"on_each_member's_sign": {"agree": 3, "disagree": 0}, "on_each_pair's_order": {"agree": 3, "disagree": 0}, "mean_difference": -2.9, "mean_absolute_difference_as_percent_of_the_mean_size": 13.3, "mean_absolute_difference_in_changes_between_members_as_percent_of_their_mean_size": 4.7}}}, {"quantity": "the polar phase's gap, in eV", "methods_and_checks": ["DFT, from structures that the learned potential PET-MAD proposed. Each semilocal functional has its own relaxations, and any other method is a single point on those of r²SCAN+rVV10. The gap counts a defect's level. The nearest checks against measurements follow. The HSE06 gap, against a film of Hf0.5Zr0.5O2: 6% too high on 1 value (mark 10%). This met our marks."], "members": [{"member": "Al", "r²SCAN+rVV10": 4.67, "r²SCAN": 4.72, "PBEsol": 4.16, "LDA": 4.13, "HSE06": 5.86}, {"member": "Y", "r²SCAN+rVV10": 3.68, "r²SCAN": 3.78, "PBEsol": 3.32, "LDA": 3.27, "HSE06": 4.82}, {"member": "La", "r²SCAN+rVV10": 3.69, "r²SCAN": 3.73, "PBEsol": 3.26, "LDA": 3.24, "HSE06": 4.76}], "agreement": {"margin": 0.03, "all methods": {"on_each_member's_sign": {"agree": 3, "disagree": 0}, "on_each_pair's_order": {"agree": 2, "disagree": 0, "too_close_to_tell": 1}}, "r²SCAN against r²SCAN+rVV10": {"on_each_member's_sign": {"agree": 3, "disagree": 0}, "on_each_pair's_order": {"agree": 2, "disagree": 0, "too_close_to_tell": 1}, "mean_difference": 0.0633, "mean_absolute_difference_as_percent_of_the_mean_size": 1.6, "mean_absolute_difference_in_changes_between_members_as_percent_of_their_mean_size": 6.1}, "PBEsol against r²SCAN+rVV10": {"on_each_member's_sign": {"agree": 3, "disagree": 0}, "on_each_pair's_order": {"agree": 2, "disagree": 0, "too_close_to_tell": 1}, "mean_difference": -0.433, "mean_absolute_difference_as_percent_of_the_mean_size": 10.8, "mean_absolute_difference_in_changes_between_members_as_percent_of_their_mean_size": 15.2}, "LDA against r²SCAN+rVV10": {"on_each_member's_sign": {"agree": 3, "disagree": 0}, "on_each_pair's_order": {"agree": 2, "disagree": 0, "too_close_to_tell": 1}, "mean_difference": -0.467, "mean_absolute_difference_as_percent_of_the_mean_size": 11.6, "mean_absolute_difference_in_changes_between_members_as_percent_of_their_mean_size": 13.1}, "HSE06 against r²SCAN+rVV10": {"on_each_member's_sign": {"agree": 3, "disagree": 0}, "on_each_pair's_order": {"agree": 2, "disagree": 0, "too_close_to_tell": 1}, "mean_difference": 1.13, "mean_absolute_difference_as_percent_of_the_mean_size": 28.2, "mean_absolute_difference_in_changes_between_members_as_percent_of_their_mean_size": 12.1}}}, {"quantity": "the barrier to uniform reversal by the tetragonal structure, in meV per formula unit", "methods_and_checks": ["DFT, from structures that the learned potential PET-MAD proposed. Each semilocal functional has its own relaxations, and any other method is a single point on those of r²SCAN+rVV10. A barrier is its top over the starting state, so it leaves out the larger climb from any lower structure on the way. Barriers have no measured values. The nearest checks against measurements follow, for r²SCAN+rVV10. The steepest slope of a uniform reversal's energy against its polarisation, on the route where it's least, against the coercive fields along c of (111) HfO2 films with Ce, Y or Zr: 7.7 times as large on 5 values (mark 50%). This missed our marks. Films switch by nuclei and moving walls."], "members": [{"member": "Al", "r²SCAN+rVV10": 68.9, "r²SCAN": 65.0, "PBEsol": 67.6, "LDA": 72.8, "HSE06": 63.0}, {"member": "Y", "r²SCAN+rVV10": 70.6, "r²SCAN": 70.2, "PBEsol": 65.5, "LDA": 64.0, "HSE06": 65.5}, {"member": "La", "r²SCAN+rVV10": 74.9, "r²SCAN": 67.7, "PBEsol": 67.2, "LDA": 67.9, "HSE06": 61.5}], "agreement": {"margin": 2.0, "all methods": {"on_each_member's_sign": {"agree": 3, "disagree": 0}, "on_each_pair's_order": {"agree": 0, "disagree": 3}}, "r²SCAN against r²SCAN+rVV10": {"on_each_member's_sign": {"agree": 3, "disagree": 0}, "on_each_pair's_order": {"agree": 1, "disagree": 1, "too_close_to_tell": 1}, "mean_difference": -3.83, "mean_absolute_difference_as_percent_of_the_mean_size": 5.4, "mean_absolute_difference_in_changes_between_members_as_percent_of_their_mean_size": 113.3}, "PBEsol against r²SCAN+rVV10": {"on_each_member's_sign": {"agree": 3, "disagree": 0}, "on_each_pair's_order": {"agree": 0, "disagree": 0, "too_close_to_tell": 3}, "mean_difference": -4.7, "mean_absolute_difference_as_percent_of_the_mean_size": 6.6, "mean_absolute_difference_in_changes_between_members_as_percent_of_their_mean_size": 106.7}, "LDA against r²SCAN+rVV10": {"on_each_member's_sign": {"agree": 3, "disagree": 0}, "on_each_pair's_order": {"agree": 1, "disagree": 1, "too_close_to_tell": 1}, "mean_difference": -3.23, "mean_absolute_difference_as_percent_of_the_mean_size": 8.2, "mean_absolute_difference_in_changes_between_members_as_percent_of_their_mean_size": 181.7}, "HSE06 against r²SCAN+rVV10": {"on_each_member's_sign": {"agree": 3, "disagree": 0}, "on_each_pair's_order": {"agree": 0, "disagree": 1, "too_close_to_tell": 2}, "mean_difference": -8.13, "mean_absolute_difference_as_percent_of_the_mean_size": 11.4, "mean_absolute_difference_in_changes_between_members_as_percent_of_their_mean_size": 138.3}}}, {"quantity": "the barrier to uniform reversal across the cation planes, in meV per formula unit", "methods_and_checks": ["DFT, from structures that the learned potential PET-MAD proposed. Each semilocal functional has its own relaxations, and any other method is a single point on those of r²SCAN+rVV10. A barrier is its top over the starting state, so it leaves out the larger climb from any lower structure on the way. Barriers have no measured values. The nearest checks against measurements follow, for r²SCAN+rVV10. The steepest slope of a uniform reversal's energy against its polarisation, on the route where it's least, against the coercive fields along c of (111) HfO2 films with Ce, Y or Zr: 7.7 times as large on 5 values (mark 50%). This missed our marks. Films switch by nuclei and moving walls."], "members": [{"member": "Al", "r²SCAN+rVV10": 137.3, "r²SCAN": 150.3, "PBEsol": 139.5, "LDA": 135.4, "HSE06": 165.3}, {"member": "Y", "r²SCAN+rVV10": 154.4, "r²SCAN": 166.5, "PBEsol": 157.6, "LDA": 155.3, "HSE06": 184.6}, {"member": "La", "r²SCAN+rVV10": 142.1, "r²SCAN": 151.9, "PBEsol": 144.7, "LDA": 144.4, "HSE06": 167.5}], "agreement": {"margin": 2.0, "all methods": {"on_each_member's_sign": {"agree": 3, "disagree": 0}, "on_each_pair's_order": {"agree": 2, "disagree": 0, "too_close_to_tell": 1}}, "r²SCAN against r²SCAN+rVV10": {"on_each_member's_sign": {"agree": 3, "disagree": 0}, "on_each_pair's_order": {"agree": 2, "disagree": 0, "too_close_to_tell": 1}, "mean_difference": 11.6, "mean_absolute_difference_as_percent_of_the_mean_size": 8.0, "mean_absolute_difference_in_changes_between_members_as_percent_of_their_mean_size": 18.7}, "PBEsol against r²SCAN+rVV10": {"on_each_member's_sign": {"agree": 3, "disagree": 0}, "on_each_pair's_order": {"agree": 3, "disagree": 0}, "mean_difference": 2.67, "mean_absolute_difference_as_percent_of_the_mean_size": 1.8, "mean_absolute_difference_in_changes_between_members_as_percent_of_their_mean_size": 5.8}, "LDA against r²SCAN+rVV10": {"on_each_member's_sign": {"agree": 3, "disagree": 0}, "on_each_pair's_order": {"agree": 3, "disagree": 0}, "mean_difference": 0.433, "mean_absolute_difference_as_percent_of_the_mean_size": 1.2, "mean_absolute_difference_in_changes_between_members_as_percent_of_their_mean_size": 24.6}, "HSE06 against r²SCAN+rVV10": {"on_each_member's_sign": {"agree": 3, "disagree": 0}, "on_each_pair's_order": {"agree": 3, "disagree": 0}, "mean_difference": 27.9, "mean_absolute_difference_as_percent_of_the_mean_size": 19.3, "mean_absolute_difference_in_changes_between_members_as_percent_of_their_mean_size": 28.1}}}, {"quantity": "the barrier on the lowest free path found, in meV per formula unit", "methods_and_checks": ["DFT, from structures that the learned potential PET-MAD proposed. Each semilocal functional has its own relaxations, and any other method is a single point on those of r²SCAN+rVV10. A barrier is its top over the starting state, so it leaves out the larger climb from any lower structure on the way. On a free path the rows of atoms needn't reverse in step, so its barrier depends on the cell's size. The main method is r²SCAN+rVV10. The other methods have only the saddle that is highest in the main one. Barriers have no measured values. The nearest checks against measurements follow, for r²SCAN+rVV10. The steepest slope of a uniform reversal's energy against its polarisation, on the route where it's least, against the coercive fields along c of (111) HfO2 films with Ce, Y or Zr: 7.7 times as large on 5 values (mark 50%). This missed our marks. Films switch by nuclei and moving walls."], "members": [{"member": "Al", "r²SCAN": 53.4, "PBEsol": 51.1}, {"member": "Y", "r²SCAN+rVV10": 56.6, "r²SCAN": 55.7, "PBEsol": 51.8, "LDA": 49.5, "HSE06": 51.3}, {"member": "La", "r²SCAN+rVV10": 50.5, "r²SCAN": 45.5, "PBEsol": 43.7, "LDA": 48.5, "HSE06": 39.7}]}, {"quantity": "the polarisation that reverses by the tetragonal structure, in μC/cm²", "methods_and_checks": ["DFT, from structures that the learned potential PET-MAD proposed. Each semilocal functional has its own relaxations, and any other method is a single point on those of r²SCAN+rVV10. The nearest checks against measurements follow, for r²SCAN+rVV10. The polarisation by the tetragonal route, against spontaneous ones inferred from Y-doped HfO2 films: 12% off on 3 values (mark 20%). This met our marks. That polarisation, against √3 times the remanent one of (111) HfO2 films with Ce, Y or Zr: 2.1 times as large on 5 values (mark 20%); the changes are 46% off; 2 of 2 go the right way. This missed our marks. A remanent value counts only the part of a film that is polar and switches."], "members": [{"member": "Al", "r²SCAN+rVV10": 46.6, "r²SCAN": 44.2, "PBEsol": 47.4, "LDA": 51.0}, {"member": "Y", "r²SCAN+rVV10": 49.6, "r²SCAN": 48.0, "PBEsol": 50.1, "LDA": 52.2}, {"member": "La", "r²SCAN+rVV10": 50.7, "r²SCAN": 48.5, "PBEsol": 50.5, "LDA": 53.0}], "agreement": {"margin": 0.3, "all methods": {"on_each_member's_sign": {"agree": 3, "disagree": 0}, "on_each_pair's_order": {"agree": 3, "disagree": 0}}, "r²SCAN against r²SCAN+rVV10": {"on_each_member's_sign": {"agree": 3, "disagree": 0}, "on_each_pair's_order": {"agree": 3, "disagree": 0}, "mean_difference": -2.07, "mean_absolute_difference_as_percent_of_the_mean_size": 4.2, "mean_absolute_difference_in_changes_between_members_as_percent_of_their_mean_size": 19.5}, "PBEsol against r²SCAN+rVV10": {"on_each_member's_sign": {"agree": 3, "disagree": 0}, "on_each_pair's_order": {"agree": 3, "disagree": 0}, "mean_difference": 0.367, "mean_absolute_difference_as_percent_of_the_mean_size": 1.0, "mean_absolute_difference_in_changes_between_members_as_percent_of_their_mean_size": 24.4}, "LDA against r²SCAN+rVV10": {"on_each_member's_sign": {"agree": 3, "disagree": 0}, "on_each_pair's_order": {"agree": 3, "disagree": 0}, "mean_difference": 3.1, "mean_absolute_difference_as_percent_of_the_mean_size": 6.3, "mean_absolute_difference_in_changes_between_members_as_percent_of_their_mean_size": 51.2}}}, {"quantity": "the polarisation that reverses across the cation planes, in μC/cm²", "methods_and_checks": ["DFT, from structures that the learned potential PET-MAD proposed. Each semilocal functional has its own relaxations, and any other method is a single point on those of r²SCAN+rVV10. The nearest checks against measurements follow, for r²SCAN+rVV10. The polarisation by the tetragonal route, against spontaneous ones inferred from Y-doped HfO2 films: 12% off on 3 values (mark 20%). This met our marks. That polarisation, against √3 times the remanent one of (111) HfO2 films with Ce, Y or Zr: 2.1 times as large on 5 values (mark 20%); the changes are 46% off; 2 of 2 go the right way. This missed our marks. A remanent value counts only the part of a film that is polar and switches."], "members": [{"member": "Al", "r²SCAN+rVV10": 70.2, "r²SCAN": 71.8, "PBEsol": 69.6, "LDA": 69.0}, {"member": "Y", "r²SCAN+rVV10": 66.2, "r²SCAN": 67.2, "PBEsol": 65.8, "LDA": 65.6}, {"member": "La", "r²SCAN+rVV10": 63.5, "r²SCAN": 65.1, "PBEsol": 64.0, "LDA": 63.6}], "agreement": {"margin": 0.3, "all methods": {"on_each_member's_sign": {"agree": 3, "disagree": 0}, "on_each_pair's_order": {"agree": 3, "disagree": 0}}, "r²SCAN against r²SCAN+rVV10": {"on_each_member's_sign": {"agree": 3, "disagree": 0}, "on_each_pair's_order": {"agree": 3, "disagree": 0}, "mean_difference": 1.4, "mean_absolute_difference_as_percent_of_the_mean_size": 2.1, "mean_absolute_difference_in_changes_between_members_as_percent_of_their_mean_size": 9.0}, "PBEsol against r²SCAN+rVV10": {"on_each_member's_sign": {"agree": 3, "disagree": 0}, "on_each_pair's_order": {"agree": 3, "disagree": 0}, "mean_difference": -0.167, "mean_absolute_difference_as_percent_of_the_mean_size": 0.8, "mean_absolute_difference_in_changes_between_members_as_percent_of_their_mean_size": 16.4}, "LDA against r²SCAN+rVV10": {"on_each_member's_sign": {"agree": 3, "disagree": 0}, "on_each_pair's_order": {"agree": 3, "disagree": 0}, "mean_difference": -0.567, "mean_absolute_difference_as_percent_of_the_mean_size": 1.0, "mean_absolute_difference_in_changes_between_members_as_percent_of_their_mean_size": 19.4}}}]}